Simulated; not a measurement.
{"film": "Mo", "face": "Mo(111)", "precursor": "Mo(C6H6)2", "co_reactants": ["NH3"], "abbreviations": {"C6H6": "benzene, C6H6"}, "about": "A calculated cycle of thermal atomic layer deposition (ALD), in growth on one face of the film itself, so it says nothing of nucleation on another material. Its values are calculated, and use a measurement only where they say so. The precursor and the process may never have been tried, and volatility wasn't calculated. * marks an adsorbed species, (g) a gas and (s) a solid. Formulas show which atoms are joined, and no multiple bonds.", "caveat": "In rev-vdW-DF2's tests of this slab with Cl, CO and an adatom, a finer k-mesh than the energies' moved an energy of adsorption by up to 0.03 eV (1.5%), a wider cell (where the site was the same) by 0.010 eV (0.6%), and more held layers by 0.06 eV (3.7%), where the percentages are of those energies' mean size.", "series": ["Thermal ALD on Mo(111) with NH3, in which the metal's precursor changes", "Thermal ALD on Mo(111) from Mo(C6H6)2, in which the co-reactant changes", "Thermal ALD from Mo(C6H6)2 and NH3, in which the film or its face changes"], "conditions": "Mo(C6H6)2 at 10 Pa for 2 s, then NH3 at 100 Pa for 10 s, each followed by 5 s in vacuum.", "method": {"slab": "The slab was cut from the crystal at rev-vdW-DF2's lattice (a = 3.149 Å), and is 9.7 Å thick, with its lowest 50% of atoms held. In rev-vdW-DF2 its surface energy is 8% above that of the lowest face that was tried, (110).", "dft": "Plane-wave PAW DFT in our DFT code. Each adsorbed fragment and each step was calculated alone on a slab about 11 to 14 Å wide. Learned potentials proposed poses and paths, and rev-vdW-DF2 gave the structures and the adsorbates' harmonic vibrations. r²SCAN+rVV10, optB88-vdW and RPBE are single points on those. optB88-vdW is close kin to rev-vdW-DF2, so their agreement shows little. RPBE has no dispersion, and can leave a molecule unbound on those structures, which acts as a false barrier to its landing, so its kinetics means little for bulky precursors.", "network": "The steps were listed by rule: the loss of each ligand, the scissions of small fragments, chosen transfers of H and of ligands, and the ways to volatile products. A step outside that list may be faster. A metal complex or silane that any of our cycles doses is taken only in the pose in which it lands, even where a step makes it on the face. Some have a form that is lower by 0.2 to about 2 eV, so such a step can be far too slow. A larger ligand breaks down only by the one or two routes that a rough search with the learned potential PET-MAD found easiest, and takes H in one order. That choice matters: for one Ru precursor, adding other cycles' carbon fragments cut the growth 7 to 600 times, and the precursor's own deposition thousands of times.", "rates": "Harmonic transition-state theory, on the adsorbates' own modes less a saddle's lowest, with those under 50 cm⁻¹ raised to that, and ideal gases with their full entropy. There's no tunnelling, and equivalent paths count once. Diffusion and a molecule's landing in its adsorbed state are assumed to have no barrier. An atom joins or leaves a solid, with no barrier, as a bare adatom. On a flat face a lone one usually lies well above the solid, so the last ligand may leave more easily at a real step or island. A metal atom can also do so with one of the face's O, as at a kink, and in a further run with one halogen. Either can give etching, which may or may not be real. Where DFT's layers of a compound film's own elements, or of Al or Zn, gather into islands, atoms also pass straight between those and the solids, which can speed etching as well as growth, though a step's values are a lone adatom's. Other atoms first have to leave theirs.", "simulation": "Our own mean-field rate equations, with 15 sites a nm² and nothing fitted to measurements, ran from the clean face for up to 100 cycles. Residues can go on building up for thousands, so even a growth that isn't marked as still changing may later fall, or stop. By-products never return, one with a metal, Si or B but no C or H leaves no faster than its vapour pressure in that functional allows (where it isn't also a reactant, and the calculated solids and 100 Pa of O2 can make it up; RPBE's is often many powers of ten above the others', and can give false etching), and the face keeps its structure. In a cycle, residues stay on top and block the face, and a solid that their chemical potentials favour is only noted. The precursor was also run by itself, on the steps that all its cycles on this face share, and once more with its metal's carbides, nitrides, oxides and phosphides free to grow and one atomic layer of the film within reach. Any carbon of its own can also become graphite, with no barrier, in a third such run, and in no other. In those three its own O, and its N except on a nitride, are crowded as its other fragments are. No other solid has a surface of its own, so the model can miss the growth of an oxide that ends a real window. The cycles ended sooner only where they repeated exactly, or were very slow to integrate. Any others are marked as still changing if their deposit varied by over 5% plus 0.005 atoms a nm² in the last 30, unless they swing. A swing's mean can depend on the time steps. Bare foreign adatoms that are under 1e-20 a site name no solid, unless the face also holds islands of them, or bare carbon chains.", "crowding": "A fragment's binding weakens as in DFT's layers of it, or of one with the same two or more atoms other than H, and steeply beyond the densest, which a small cell can make too sharp for a large ligand. Any other, and NH3, is raised by the layer's spreading pressure times its van der Waals footprint, and if it's volatile by at most its binding. Any attraction in DFT's layers is left out, unless single atoms gather into islands. A gas with a calculated vapour pressure counts as volatile above 1e-4 Pa, a sharp switch that can itself start or stop the growth. Only this cycle's own layers lend their curves, so another cycle on this face may crowd the same fragment differently. A molecule that may lie on top of the layer takes almost no room, so one that evaporates slowly can pile up past a layer. A metal complex's saddle is raised as its reactants are, and any other by the mean of its two sides. There are no hydrogen bonds between unlike species, so NH3 and H2O are hindered too much. In 5678 of our rev-vdW-DF2 calculations of a fragment or a saddle in a layer of another, made after this rule was chosen, the mean rise was 0.52 eV, and 0.80 eV by this rule, whose mean error was 0.50 eV (77% of the rises' mean size). 40% of those layers were of O, CO, Cl or F, and 75% on pure metals. A full layer can jam, since a step's products need their whole size in it, which can give a false lack of growth. Growth can be very sensitive to those sizes: making one residue 7% smaller cut one cycle's a hundredfold, and giving fragments that differ only in H their own sizes, in place of one, moved some onsets by over 200 K, in several functionals alike. The model also assumes that H crowds only H, that bare metal atoms crowd only each other, that a co-reactant's own O, N, halogen, Si, B, Al or Zn species crowd only each other (but for O beside a halide or oxide precursor), and that all the rest crowd each other. In DFT's layers those groups do crowd each other. The assumption stands in for a real layer's defects and for reactions on top of it, so the groups' amounts can add up to more than a real face holds. One further run has a single group. Where a layer was calculated in two cells, and its lone fragment binds more strongly in the wider one than in the narrower, that gain is left out, as is any smaller repulsion."}, "checks_against_measurements": ["This model missed our pass mark against published processes (70% of each outcome right, and temperatures within 50 K, better than guessing their median and 75% in order). So did an earlier version, whose cases guided its changes. It ran at its own doses, on flat faces, and is fitted to no case, but wasn't built blind to any. Growth counted, self-limited or not, at any temperature that the paper tried, unless one foreign solid stayed favoured. The figures are rev-vdW-DF2's. Its new cases are too few for a pass. Of 6 processes that grew the metal, it grew it in 3, but all of those are just old cases with one more dose. In 6 that grew an oxide or a nitride, it grew no metal, but nothing else either. For 7 precursors, its temperatures of decomposition were a mean 219 K from the published ones (42% of the absolute temperature; +162 K with its sign), or 120 K (23%; +40 K) if their carbon can become graphite, against 85 K for guessing their median. Many of the published ones are only upper bounds, and one is disputed. On the old cases, which are no test of the changes, it grew the metal in 19 of the 24 that did (RPBE in 4, and rev-vdW-DF2 in 2 if every adsorbate crowds every other), and wrongly in 3 of the 11 that didn't. It was off by 78 K (16%; +58 K) in 18 lowest reported temperatures of growth, against 47 K for guessing, and by 267 K (50%; +255 K) in 8 of decomposition, or 126 K (24%; +37 K) with graphite, against 86 K. Temperatures outside 50 to 650 °C count as those ends, and without graphite 9 of the 15 precursors didn't decompose below 650 °C. Most of the processes that grew the metal burn the ligands of Ru, Rh or Ir, and none confirms the model's growth from a chloride, or of a silicide or an aluminide.", "The model also missed our pass mark on published processes for Co, Cu, Ni, Pt, W and four nitrides, with no silicide or aluminide among them. They were listed beforehand, but the model was then changed after runs on closely related cycles, and a few weren't calculated. In rev-vdW-DF2 it grew the metal in 13 of 15 that did (7 if every adsorbate crowds every other, and 4 in RPBE), though two of those were only a Cu precursor's own decomposition. The count stayed at 13 until more of nitrogen's steps were added, which made it 14, but that came after these results had been seen, so the gain is no test. It grew the metal in just 2 of 12 more that had been set aside as poorer tests. It grew a conducting nitride in 2 of 10 that did, and only from 450 °C. Of 28 that gave an oxide, another nitride or nothing, it wrongly grew the conductor in 11 (4 with that crowding), and nothing in 14. With O₂ or O₃ as the only co-reactant, all 12 processes of Co, Cu, Ni and W really gave oxides, but it gave the metal in 7. It was off by a mean 122 K (23% of the absolute temperature; +89 K with its sign) in 11 lowest reported temperatures of growth, most of all on the nitrides, against 79 K for guessing their median. In 11 temperatures of decomposition, many only bounds and none on Cu or Ni, it was off by 264 K (51%; +264 K), or 135 K (26%; +84 K) with graphite, against 66 K. Those figures count as 650 °C the 2 that didn't grow below that, and the 7 that didn't decompose (1 with graphite).", "Against the tabulated enthalpies of 26 whole reactions of 12 precursors (halides, carbonyls and RuO₄), for each molecule of precursor, the mean absolute error was 1.57 eV (47% of the mean size) in rev-vdW-DF2, 1.59 (47%) in r²SCAN+rVV10, 1.94 (57%) in optB88-vdW and 1.76 (52%) in RPBE. Every one was too far uphill in every method, so the methods' spread doesn't show this error. VASP repeated three of them in all but RPBE, and was a further 0.05 to 0.36 eV uphill (2% to 13% of the error). In rev-vdW-DF2, 93 differences between them of over 0.3 eV (5.1 on average) were 15% off, and 95% had the right sign. So rev-vdW-DF2 missed our pass mark (0.5 eV and 15%). For 3 that burn two precursors' ligands, the mean absolute error was 5.53 eV (8.9% of the mean size) in rev-vdW-DF2, 4.46 (7.1%) in r²SCAN+rVV10, 5.67 (9.1%) in optB88-vdW and 4.88 (7.8%) in RPBE. So rev-vdW-DF2 missed our pass mark (the same).", "Against 15 barriers of small molecules on Ru, Rh, Ir and NiAl, derived from measurements (three are those of functionals that match molecular beams, one of them RPBE), the mean absolute error was 0.41 eV (46% of the mean size) in rev-vdW-DF2, 0.50 (55%) in r²SCAN+rVV10, 0.35 (39%) in optB88-vdW and 0.16 (18%) in RPBE. On average rev-vdW-DF2 put the 7 from the gas 0.56 eV (77%) too low, the 5 splittings on the surface 0.29 eV (31%) too low and the 3 recombinations 0.28 eV (22%) too high. In rev-vdW-DF2, 29 differences between them of over 0.2 eV (0.87 on average) were 58% off, and 86% had the right sign. So rev-vdW-DF2 missed our pass mark (0.2 eV and 25%, with differences under 50% off and 85% right in sign). RPBE met it. Trends between faces are barely tested. No measured case had a halogen, a precursor or a large ligand, or was on Mo or a silicide.", "Against 9 binding energies of H, O and small molecules on Ru, Rh and Ir, derived from measurements, the mean absolute error was 0.33 eV (29% of the mean size) in rev-vdW-DF2, 0.49 (43%) in r²SCAN+rVV10, 0.33 (29%) in optB88-vdW and 0.29 (25%) in RPBE. In rev-vdW-DF2, all of them were too strong. RPBE's error is mostly that of NH₃ and two alkanes, which it binds too weakly or not at all. In rev-vdW-DF2, 7 differences between them of over 0.2 eV (0.61 on average) were 25% off, and 100% had the right sign. So rev-vdW-DF2 missed our pass mark (0.2 eV and 25%, with differences under 50% off and 85% right in sign). Trends between faces are barely tested. No measured case had a halogen, a precursor or a large ligand, or was on Mo or a compound."], "this_network": {"fragments": 50, "steps": {"with a saddle": 68, "with no saddle on their lowest proposed path": 1, "with an estimated top": 1}, "layers": 12}, "how_steps_are_given": "Each functional's list is the reaction energy and the barrier (electronic, in eV), and log10 of the rate constant per second at 200, 300 and 400 °C. All are for the bare face, and count from reactants that lie apart, so crowding changes them. A rate is the constant times each reactant's coverage, and a landing's is for one site at its dose's pressure. The bonds and the prefactor are rev-vdW-DF2's, and the prefactor goes with the electronic barrier at 300 °C. The lists of fastest steps rank only scissions, chosen transfers and desorption, and not additions or most other reverse steps, which may be faster.", "cycle": {"simulation": "rev-vdW-DF2's at 400 °C", "outcome": "no growth of Mo, with solid MoC favoured", "route": "A closed route for one unit of film, which doesn't run at any useful rate. It's pieced together from the commonest steps in any of that simulation's cycles, with a preference for taking up a co-reactant and for ordinary by-products.", "net": {"reaction": "Mo(C6H6)2(g) + 6 NH3(g) → Mo(s) + 6 HCN(g) + 6 CH4(g)", "electronic energy, and free energy at 200, 300 and 400 °C with each gas at 1 bar, in eV": {"rev-vdW-DF2": [5.07, 0.37, -0.47, -1.29], "r²SCAN+rVV10": [5.52, 0.82, -0.02, -0.84], "optB88-vdW": [4.45, -0.25, -1.09, -1.91], "RPBE": [3.38, -1.32, -2.16, -2.98]}, "agreement": "The functionals agree on the sign at 300 °C, where they differ by up to 2.14 eV, or 229% of its mean size.", "by_other_methods": {"about": "Enthalpy at 298 K, partly from measurement. The gases and the solid's free atoms are in each method, in Gaussians, with rev-vdW-DF2's vibrations. The atoms condense by their elements' measured enthalpies of sublimation (CRC Handbook, 2000), and a compound forms from its elements in rev-vdW-DF2. It has no spin–orbit coupling, whose lowering of a heavy atom would put deposition further downhill. No rate or simulation uses it. Against the tabulated enthalpies of 12 reductions of gaseous halides and oxides by H₂, the mean absolute error was 0.46 eV (20% of the mean size) in ωB97M-V, 0.55 (23%) in ωB97M(2) and 0.35 (15%) in CCSD(T). So ωB97M-V missed our pass mark (0.5 eV and 15%). On the 26 reactions by which the slabs' methods were checked, the mean absolute error was 0.72 eV (21% of the mean size) in ωB97M-V, 0.85 (25%) in ωB97M(2) and 0.32 (9.4%) in CCSD(T). On the 3 that burn ligands, the mean absolute error was 1.68 eV (2.7% of the mean size) in ωB97M-V, 1.68 (2.7%) in ωB97M(2) and 0.32 (2.1%) in CCSD(T) (on the 1 that gave a value). No scored case had Rh or Ir.", "enthalpy_at_25_°C_eV": {"CCSD(T)": 2.88, "ωB97M-V": 3.06, "ωB97M(2)": 3.4}}}, "doses": [{"dose": "Mo(C6H6)2", "sum": "Mo(C6H6)2(g) → Mo(s) + 2 CCCHCHCC* + 8 H*", "steps": [{"step": "Mo(C6H6)2(g) → Mo(C6H6)2*", "rev-vdW-DF2": [-1.42, 0.0, 3.7, 3.7, 3.6], "r²SCAN+rVV10": [-1.73, 0.0, 3.7, 3.7, 3.6], "optB88-vdW": [-1.37, 0.0, 3.7, 3.7, 3.6], "RPBE": [0.3, 0.3, -2.8, -2.2, -1.8]}, {"step": "Mo(C6H6)2* → Mo(cyclo[CCHCHCHCHCH])(C6H6)* + H*", "rev-vdW-DF2": [-3.91, 0.54, 8.9, 9.8, 10.3], "r²SCAN+rVV10": [-4.18, 0.61, 8.2, 9.1, 9.8], "optB88-vdW": [-3.75, 0.56, 8.7, 9.6, 10.2], "RPBE": [-2.92, 0.63, 8.0, 9.0, 9.7], "bonds_at_the_saddle": "C–H 1.66 Å", "log10_prefactor": 14.5}, {"step": "Mo(cyclo[CCHCHCHCHCH])(C6H6)* → Mo(C6H6)* + cyclo[CCHCHCHCHCH]*", "rev-vdW-DF2": [-0.22, 0.19, 11.1, 11.4, 11.5], "r²SCAN+rVV10": [-0.32, 0.11, 11.9, 12.0, 12.1], "optB88-vdW": [-0.17, 0.35, 9.5, 10.0, 10.4], "RPBE": [-0.56, 0.38, 9.1, 9.7, 10.1], "bonds_at_the_saddle": "Mo–C 3.35 Å", "log10_prefactor": 13.0}, {"step": "Mo(C6H6)* → Mo(cyclo[CCHCHCHCHCH])* + H*", "rev-vdW-DF2": [-0.16, 0.82, 5.8, 6.9, 7.8], "r²SCAN+rVV10": [-0.26, 0.86, 5.3, 6.6, 7.5], "optB88-vdW": [-0.06, 0.94, 4.6, 5.9, 6.9], "RPBE": [0.25, 1.28, 0.9, 2.9, 4.3], "bonds_at_the_saddle": "C–H 1.74 Å", "log10_prefactor": 14.1}, {"step": "Mo(cyclo[CCHCHCHCHCH])* → Mo* + cyclo[CCHCHCHCHCH]*", "note": "Its lowest proposed path had no saddle. Any further barrier is the height of a pose on that path over the lowest one.", "rev-vdW-DF2": [0.67, 3.1, 5.1, 6.6], "r²SCAN+rVV10": [0.7, 1.19, 2.4, 4.5, 6.1], "optB88-vdW": [0.7, 1.16, 2.6, 4.8, 6.3], "RPBE": [0.77, 1.26, 1.6, 3.9, 5.5], "log10_prefactor": 15.0}, {"step": "cyclo[CCHCHCHCHCH]* → CHCHCHCHCCH*", "times": "2", "rev-vdW-DF2": [-0.45, 0.55, 7.7, 8.7, 9.4], "r²SCAN+rVV10": [-0.5, 0.58, 7.4, 8.4, 9.2], "optB88-vdW": [-0.41, 0.58, 7.4, 8.4, 9.2], "RPBE": [-0.4, 0.6, 7.3, 8.3, 9.1], "bonds_at_the_saddle": "C–C 2.07 Å", "log10_prefactor": 13.6}, {"step": "CHCHCHCHCCH* → CHCCHCHCCH* + H*", "times": "2", "rev-vdW-DF2": [-1.06, 0.15, 13.0, 13.0, 13.0], "r²SCAN+rVV10": [-1.14, 0.17, 12.8, 12.8, 12.8], "optB88-vdW": [-0.9, 0.35, 10.9, 11.2, 11.5], "RPBE": [-0.81, 0.44, 9.9, 10.4, 10.8], "bonds_at_the_saddle": "C–H 1.43 Å", "log10_prefactor": 14.3}, {"step": "CHCCHCHCCH* → CHCCHCHCC* + H*", "times": "2", "rev-vdW-DF2": [-0.26, 0.56, 8.4, 9.2, 9.9], "r²SCAN+rVV10": [-0.31, 0.57, 8.2, 9.1, 9.8], "optB88-vdW": [-0.26, 0.59, 8.0, 8.9, 9.6], "RPBE": [-0.29, 0.56, 8.3, 9.2, 9.8], "bonds_at_the_saddle": "C–H 1.54 Å", "log10_prefactor": 14.1}, {"step": "CHCCHCHCC* → CCCHCHCC* + H*", "times": "2", "rev-vdW-DF2": [-0.22, 0.54, 8.5, 9.3, 10.0], "r²SCAN+rVV10": [-0.27, 0.54, 8.5, 9.4, 10.0], "optB88-vdW": [-0.22, 0.58, 8.1, 9.0, 9.7], "RPBE": [-0.25, 0.55, 8.4, 9.3, 9.9], "bonds_at_the_saddle": "C–H 1.52 Å", "log10_prefactor": 14.1}, {"step": "Mo* → Mo(s)", "reaction_energy_eV": {"rev-vdW-DF2": -0.21, "r²SCAN+rVV10": -0.24, "optB88-vdW": -0.19, "RPBE": -0.17}}]}, {"dose": "NH3", "sum": "2 CCCHCHCC* + 6 NH3(g) + 8 H* → 6 HCN(g) + 6 CH4(g)", "steps": [{"step": "NH3(g) → NH3*", "times": "6", "rev-vdW-DF2": [-1.09, 0.0, 5.3, 5.2, 5.2], "r²SCAN+rVV10": [-1.2, 0.0, 5.3, 5.2, 5.2], "optB88-vdW": [-1.09, 0.0, 5.3, 5.2, 5.2], "RPBE": [-0.68, 0.0, 5.3, 5.2, 5.2]}, {"step": "NH3* → NH2* + H*", "times": "6", "rev-vdW-DF2": [-0.69, 0.8, 5.3, 6.5, 7.3], "r²SCAN+rVV10": [-0.8, 0.83, 4.9, 6.2, 7.1], "optB88-vdW": [-0.7, 0.84, 4.9, 6.2, 7.0], "RPBE": [-0.55, 0.96, 3.6, 5.0, 6.1], "bonds_at_the_saddle": "N–H 1.39 Å", "log10_prefactor": 13.5}, {"step": "NH2* → NH* + H*", "times": "6", "rev-vdW-DF2": [-0.28, 1.0, 4.3, 5.8, 6.8], "r²SCAN+rVV10": [-0.28, 1.1, 3.2, 4.9, 6.1], "optB88-vdW": [-0.22, 1.07, 3.4, 5.1, 6.3], "RPBE": [-0.03, 1.14, 2.8, 4.5, 5.8], "bonds_at_the_saddle": "N–H 1.50 Å", "log10_prefactor": 14.5}, {"step": "NH* → H* + N*", "times": "6", "rev-vdW-DF2": [-0.36, 0.77, 6.6, 7.8, 8.6], "r²SCAN+rVV10": [-0.41, 0.8, 6.4, 7.6, 8.5], "optB88-vdW": [-0.37, 0.84, 6.0, 7.3, 8.2], "RPBE": [-0.4, 0.75, 6.9, 8.0, 8.8], "bonds_at_the_saddle": "N–H 1.36 Å", "log10_prefactor": 14.6}, {"step": "CCCHCHCC* → CCHCHCC* + C*", "times": "6", "rev-vdW-DF2": [0.62, 1.2, 3.3, 4.8], "r²SCAN+rVV10": [0.67, 1.19, 0.6, 2.8, 4.4], "optB88-vdW": [0.61, 1.1, 1.6, 3.6, 5.0], "RPBE": [0.61, 1.08, 1.8, 3.8, 5.2], "bonds_at_the_saddle": "C–C 2.24 Å", "log10_prefactor": 13.3}, {"step": "CCHCHCC* → CHCHCC* + C*", "times": "6", "rev-vdW-DF2": [0.14, 1.24, 0.5, 2.7, 4.3], "r²SCAN+rVV10": [0.02, 1.22, 0.7, 2.9, 4.4], "optB88-vdW": [0.16, 1.3, -0.1, 2.3, 3.9], "RPBE": [0.11, 1.26, 0.3, 2.6, 4.2], "bonds_at_the_saddle": "C–C 1.80 Å", "log10_prefactor": 13.7}, {"step": "CHCHCC* → C2H2* + C2*", "times": "2", "rev-vdW-DF2": [-0.66, 0.55, 7.6, 8.5, 9.2], "r²SCAN+rVV10": [-0.75, 0.56, 7.5, 8.5, 9.2], "optB88-vdW": [-0.54, 0.57, 7.4, 8.4, 9.1], "RPBE": [-0.45, 0.58, 7.3, 8.3, 9.0], "bonds_at_the_saddle": "C–C 1.86 Å", "log10_prefactor": 13.4}, {"step": "C2H2* → CHC* + H*", "times": "2", "rev-vdW-DF2": [-0.32, 0.51, 8.8, 9.6, 10.2], "r²SCAN+rVV10": [-0.39, 0.51, 8.8, 9.6, 10.1], "optB88-vdW": [-0.33, 0.54, 8.4, 9.3, 9.9], "RPBE": [-0.34, 0.52, 8.7, 9.5, 10.1], "bonds_at_the_saddle": "C–H 1.56 Å", "log10_prefactor": 14.1}, {"step": "CHC* → C2* + H*", "times": "2", "rev-vdW-DF2": [-0.3, 0.45, 9.4, 10.1, 10.6], "r²SCAN+rVV10": [-0.37, 0.44, 9.4, 10.1, 10.6], "optB88-vdW": [-0.32, 0.48, 9.1, 9.8, 10.3], "RPBE": [-0.32, 0.45, 9.3, 10.0, 10.5], "bonds_at_the_saddle": "C–H 1.50 Å", "log10_prefactor": 14.0}, {"step": "CHCHCC* + C2* → CCCHCHCC*", "times": "4", "rev-vdW-DF2": [0.01, 1.28, -0.9, 1.5, 3.1], "r²SCAN+rVV10": [0.14, 1.39, -2.1, 0.5, 2.3], "optB88-vdW": [0.0, 1.31, -1.2, 1.2, 2.9], "RPBE": [0.04, 1.38, -2.0, 0.6, 2.4], "bonds_at_the_saddle": "C–C 1.68 Å", "log10_prefactor": 12.7}, {"step": "C* + H* → CH*", "times": "6", "rev-vdW-DF2": [-0.03, 0.75, 5.6, 7.0, 7.9], "r²SCAN+rVV10": [0.04, 0.82, 4.9, 6.4, 7.4], "optB88-vdW": [-0.02, 0.82, 4.9, 6.4, 7.4], "RPBE": [0.0, 0.77, 5.4, 6.8, 7.8], "bonds_at_the_saddle": "C–H 1.49 Å", "log10_prefactor": 13.6}, {"step": "CH* + H* → CH2*", "times": "6", "rev-vdW-DF2": [0.5, 0.77, 4.8, 6.3, 7.2], "r²SCAN+rVV10": [0.56, 0.82, 4.3, 5.8, 6.9], "optB88-vdW": [0.43, 0.84, 4.1, 5.6, 6.7], "RPBE": [0.35, 0.78, 4.7, 6.1, 7.1], "bonds_at_the_saddle": "C–H 1.43 Å", "log10_prefactor": 13.0}, {"step": "CH2* + H* → CH3*", "times": "6", "rev-vdW-DF2": [0.08, 0.78, 4.5, 5.9, 6.9], "r²SCAN+rVV10": [0.08, 0.85, 3.8, 5.3, 6.4], "optB88-vdW": [0.07, 0.83, 3.9, 5.4, 6.5], "RPBE": [0.05, 0.82, 4.0, 5.5, 6.6], "bonds_at_the_saddle": "C–H 1.61 Å", "log10_prefactor": 12.8}, {"step": "CH3* + H* → CH4*", "times": "6", "rev-vdW-DF2": [0.36, 1.0, 3.0, 5.0, 6.3], "r²SCAN+rVV10": [0.49, 1.17, 1.3, 3.5, 5.1], "optB88-vdW": [0.31, 1.01, 3.0, 4.9, 6.3], "RPBE": [0.09, 0.86, 4.6, 6.2, 7.4], "bonds_at_the_saddle": "C–H 1.59 Å", "log10_prefactor": 13.8}, {"step": "CH4* → CH4(g)", "times": "6", "rev-vdW-DF2": [0.18, 0.18, 11.3, 11.5, 11.6], "r²SCAN+rVV10": [0.27, 0.27, 10.4, 10.7, 10.9], "optB88-vdW": [0.2, 0.2, 11.1, 11.3, 11.4], "RPBE": [-0.12, 0.0, 13.0, 13.1, 13.1], "log10_prefactor": 13.1}, {"step": "C* + N* → CN*", "times": "6", "rev-vdW-DF2": [0.18, 0.96, 3.0, 4.8, 6.1], "r²SCAN+rVV10": [0.16, 1.02, 2.4, 4.3, 5.6], "optB88-vdW": [0.2, 0.99, 2.7, 4.5, 5.8], "RPBE": [0.17, 0.96, 3.0, 4.8, 6.0], "bonds_at_the_saddle": "C–N 1.98 Å", "log10_prefactor": 13.2}, {"step": "CN* + H* → HCN*", "times": "6", "rev-vdW-DF2": [0.33, 0.73, 5.0, 6.4, 7.4], "r²SCAN+rVV10": [0.4, 0.79, 4.4, 5.9, 7.0], "optB88-vdW": [0.34, 0.79, 4.5, 6.0, 7.0], "RPBE": [0.37, 0.77, 4.6, 6.1, 7.1], "bonds_at_the_saddle": "C–H 1.48 Å", "log10_prefactor": 12.9}, {"step": "HCN* → HCN(g)", "times": "6", "rev-vdW-DF2": [2.85, 2.85, -13.3, -8.0, -4.4], "r²SCAN+rVV10": [3.1, 3.1, -16.0, -10.2, -6.2], "optB88-vdW": [2.64, 2.64, -11.1, -6.2, -2.8], "RPBE": [1.91, 1.91, -3.3, 0.2, 2.7], "log10_prefactor": 17.0}]}]}, "competing_reactions": {"fastest_steps_of_each_reactant_and_ligand": {"Mo(C6H6)2*": [{"step": "Mo(C6H6)2* → Mo(cyclo[CCHCHCHCHCH])(C6H6)* + H*", "values": "as above"}, {"step": "Mo(C6H6)2* → Mo(C6H6)2(g)", "rev-vdW-DF2": [1.42, 1.42, 1.2, 3.9, 5.7], "r²SCAN+rVV10": [1.73, 1.73, -2.1, 1.1, 3.3], "optB88-vdW": [1.37, 1.37, 1.7, 4.3, 6.0], "RPBE": [-0.3, 0.0, 13.0, 13.1, 13.1], "log10_prefactor": 16.3}, {"step": "Mo(C6H6)2* → Mo(C6H6)* + C6H6*", "note": "Its top isn't a converged saddle, but is held where a learned potential's was.", "rev-vdW-DF2": [-4.2, -3.0, -0.2, 1.8], "r²SCAN+rVV10": [-4.49, -3.0, -0.2, 1.8], "optB88-vdW": [-4.08, 1.53, -2.6, 0.1, 2.0], "RPBE": [-3.66, 1.53, -2.7, 0.1, 2.0], "log10_prefactor": 13.5}], "NH3*": [{"step": "NH3* + N* → NH2* + NH*", "rev-vdW-DF2": [-0.32, 0.49, 8.3, 8.9, 9.4], "r²SCAN+rVV10": [-0.39, 0.53, 7.9, 8.6, 9.1], "optB88-vdW": [-0.33, 0.5, 8.2, 8.8, 9.3], "RPBE": [-0.14, 0.64, 6.7, 7.6, 8.2], "bonds_at_the_saddle": "N–H 1.21 Å, N–H 1.47 Å", "log10_prefactor": 13.2}, {"step": "NH3* + NH* → 2 NH2*", "rev-vdW-DF2": [-0.41, 0.51, 8.0, 8.7, 9.2], "r²SCAN+rVV10": [-0.53, 0.51, 8.0, 8.7, 9.2], "optB88-vdW": [-0.48, 0.45, 8.6, 9.2, 9.6], "RPBE": [-0.51, 0.36, 9.6, 10.0, 10.3], "bonds_at_the_saddle": "N–H 1.33 Å, N–H 1.28 Å", "log10_prefactor": 13.2}, {"step": "NH3* → NH2* + H*", "values": "as above"}, {"step": "NH3* → NH3(g)", "rev-vdW-DF2": [1.09, 1.09, 4.3, 6.1, 7.3], "r²SCAN+rVV10": [1.2, 1.2, 3.1, 5.1, 6.5], "optB88-vdW": [1.09, 1.09, 4.3, 6.1, 7.3], "RPBE": [0.68, 0.68, 8.6, 9.7, 10.4], "log10_prefactor": 15.7}], "C6H6*": [{"step": "C6H6* → cyclo[CCHCHCHCHCH]* + H*", "rev-vdW-DF2": [0.07, 1.04, 3.4, 5.2, 6.5], "r²SCAN+rVV10": [-0.01, 1.14, 2.3, 4.3, 5.7], "optB88-vdW": [0.16, 0.98, 4.1, 5.7, 6.9], "RPBE": [0.18, 1.01, 3.7, 5.5, 6.7], "bonds_at_the_saddle": "C–H 1.78 Å", "log10_prefactor": 14.3}, {"step": "C6H6* → C6H6(g)", "rev-vdW-DF2": [1.95, 1.95, -4.7, -1.0, 1.5], "r²SCAN+rVV10": [2.27, 2.27, -8.1, -3.8, -0.8], "optB88-vdW": [1.79, 1.79, -3.0, 0.4, 2.8], "RPBE": [0.43, 0.43, 11.5, 12.4, 13.0], "log10_prefactor": 16.2}]}, "the_precursor_alone": {"about": "One dose and purge of the precursor on the clean face at 400 °C, in rev-vdW-DF2's simulation.", "gases_given_off_less_taken_up_per_nm2": {"H2(g)": 6.0, "Mo(C6H6)2(g)": -1.0}, "left_on_each_nm2": {"C2*": 5.8, "Mo*": 0.97, "CCCHCHCC*": 0.084}, "one_of_its_routes": "Mo(C6H6)2(g) → Mo(s) + 6 H2(g) + 6 C2*", "steps": [{"step": "Mo(C6H6)2(g) → Mo(C6H6)2*", "values": "as above"}, {"step": "Mo(C6H6)2* → Mo(cyclo[CCHCHCHCHCH])(C6H6)* + H*", "values": "as above"}, {"step": "Mo(cyclo[CCHCHCHCHCH])(C6H6)* → Mo(C6H6)* + cyclo[CCHCHCHCHCH]*", "values": "as above"}, {"step": "Mo(C6H6)* → Mo(cyclo[CCHCHCHCHCH])* + H*", "values": "as above"}, {"step": "Mo(cyclo[CCHCHCHCHCH])* → Mo* + cyclo[CCHCHCHCHCH]*", "values": "as above"}, {"step": "cyclo[CCHCHCHCHCH]* → CHCHCHCHCCH*", "times": "2", "values": "as above"}, {"step": "CHCHCHCHCCH* → CHCCHCHCCH* + H*", "times": "2", "values": "as above"}, {"step": "CHCCHCHCCH* → CHCCHCHCC* + H*", "times": "2", "values": "as above"}, {"step": "CHCCHCHCC* → CCCHCHCC* + H*", "times": "2", "values": "as above"}, {"step": "CCCHCHCC* → CHCHCC* + C2*", "times": "2", "rev-vdW-DF2": [-0.01, 1.27, 0.2, 2.4, 4.1], "r²SCAN+rVV10": [-0.14, 1.25, 0.3, 2.6, 4.2], "optB88-vdW": [0.0, 1.31, -0.3, 2.0, 3.7], "RPBE": [-0.04, 1.34, -0.6, 1.8, 3.5], "bonds_at_the_saddle": "C–C 1.68 Å", "log10_prefactor": 13.6}, {"step": "CHCHCC* → C2H2* + C2*", "times": "2", "values": "as above"}, {"step": "C2H2* → CHC* + H*", "times": "2", "values": "as above"}, {"step": "CHC* → C2* + H*", "times": "2", "values": "as above"}, {"step": "2 H* → H2*", "times": "6", "rev-vdW-DF2": [0.9, 1.0, 2.9, 4.7, 6.0], "r²SCAN+rVV10": [1.05, 1.12, 1.6, 3.7, 5.1], "optB88-vdW": [0.91, 1.03, 2.6, 4.5, 5.8], "RPBE": [0.9, 1.0, 2.9, 4.7, 6.0], "bonds_at_the_saddle": "H–H 1.21 Å", "log10_prefactor": 13.5}, {"step": "H2* → H2(g)", "times": "6", "rev-vdW-DF2": [0.22, 0.22, 12.4, 12.7, 12.9], "r²SCAN+rVV10": [0.3, 0.3, 11.6, 12.0, 12.3], "optB88-vdW": [0.19, 0.19, 12.8, 13.0, 13.1], "RPBE": [0.03, 0.03, 13.0, 13.1, 13.1], "log10_prefactor": 14.7}, {"step": "Mo* → Mo(s)", "values": "as above"}]}, "by_thermodynamics": {"about": "Each reactant's most favourable overall reaction by itself or with the film, whatever its rate, among the calculated solids and this network's gases, by rev-vdW-DF2's free energy at 300 °C.", "Mo(C6H6)2": {"reaction": "23 Mo(s) + Mo(C6H6)2(g) → 12 Mo2C(s) + 6 H2(g)", "electronic energy, and free energy at 200, 300 and 400 °C with each gas at 1 bar, in eV": {"rev-vdW-DF2": [-8.55, -12.9, -13.48, -14.09], "r²SCAN+rVV10": [-7.4, -11.75, -12.33, -12.94], "optB88-vdW": [-7.96, -12.31, -12.89, -13.5], "RPBE": [-5.19, -9.54, -10.11, -10.73]}, "agreement": "The functionals agree on the sign at 300 °C, where they differ by up to 3.37 eV, or 28% of its mean size."}, "NH3": {"reaction": "2 Mo(s) + NH3(g) → Mo2N(s) + 3/2 H2(g)", "electronic energy, and free energy at 200, 300 and 400 °C with each gas at 1 bar, in eV": {"rev-vdW-DF2": [-0.29, -0.78, -0.82, -0.86], "r²SCAN+rVV10": [-0.12, -0.61, -0.64, -0.69], "optB88-vdW": [-0.35, -0.84, -0.88, -0.92], "RPBE": [0.37, -0.12, -0.16, -0.2]}, "agreement": "The functionals agree on the sign at 300 °C, where they differ by up to 0.72 eV, or 115% of its mean size."}}, "decomposition_in_the_gas": {"method": "Single points in Gaussian bases in our DFT code, on PBE0-D3(BJ) structures, for the single steps that a search with the learned potential OrbMol-v2 found likeliest. Saddles have transition-state theory's rates, and bonds that break without one a ceiling, from rejoining at every collision. The rates are for 10 Pa of the vapour in 100 Pa of N2, and are forward ones alone, so less is lost where the products rejoin. Surfaces, chains and routes of several steps aren't counted, and can be far faster. Against 5 measured rates of silanes' and aluminium alkyls' eliminations at high pressure, the rates were off by a mean factor of 18.1 in ωB97M-V, 19.8 in PBE0-D3(BJ) and 86.0 in r²SCAN-D4. As free-energy barriers, in ωB97M-V, 8 differences between them of over 0.2 eV (0.68 on average) were 29% off, and 100% had the right sign. So ωB97M-V missed our pass mark (tenfold, with differences under 50% off and 85% right in sign). No transition metal's rate was checked, nor the slowing at low pressure. These rates aren't in the simulation.", "Mo(C6H6)2": {"fastest_at_400_°C": "Mo(C6H6)2 → Mo(C6H6) + C6H6", "doubts": ["Some of these results are doubtful; see the notes after them."], "log10 of a ceiling on the calculated channels' forward rate per second at 200, 300 and 400 °C": {"ωB97M-V": [-17.1, -10.8, -6.5], "PBE0-D3(BJ)": [-18.5, -12.0, -7.5], "r²SCAN-D4": [-19.0, -12.4, -7.8], "ωB97M(2)": [-22.4, -15.2, -10.2], "CCSD(T)": [-21.3, -14.3, -9.4]}, "notes_on_the_results": {"doubts": ["ωB97M-V's energy of Mo(C6H6)2 → Mo(C6H6) + C6H6 is 38 kJ/mol below CCSD(T)'s 370 (both electronic), so the main value is unsure."]}}, "NH3": {"fastest_at_400_°C": "NH3 → NH2 + H", "log10 of a ceiling on the calculated channels' forward rate per second at 200, 300 and 400 °C": {"ωB97M-V": [-38.2, -29.6, -23.6], "PBE0-D3(BJ)": [-36.8, -28.6, -22.7], "r²SCAN-D4": [-36.3, -28.1, -22.3], "ωB97M(2)": [-38.4, -29.8, -23.8], "CCSD(T)": [-37.9, -29.4, -23.5]}}}}, "simulated_growth": {"about": "Simulated every 25 °C. Growth is the metal's atoms a nm² in the last cycle, and counts from 0.15. It's unlimited, as in chemical vapour deposition, if it's over 30 or if a dose of the precursor by itself still deposits over a quarter as much after 200 to 1,900 s of it, on the shared steps, which lack any traps or routes that this cycle's add. That deposit may then still be changing, by tenfold or more. What one reactant deposits otherwise is named at about that share, and etching is a net loss of the metal. Such rates assume an endless supply of gas. Self-limited growth needn't be saturated, since the cycle may clear the residues that stop a reactant by itself. A window is where growth is self-limited, the metal's share of the deposit is within 9 at.% of the film's, the precursor doesn't go on depositing with its residues, and no foreign solid is named. One is named only if it's favoured at the end of every dose (in unlimited growth, of the precursor's), among the elements and the incomplete set of compounds, nearly all binary, that were calculated. The face also has to hold over one atom a nm² of each of its foreign elements, even if only in whole ligands, so a solid may be favoured within a window too. Of several, the one that gains most for each of its atoms is named, though another may be more stable. All four functionals put every checked deposition from a halide, a carbonyl or RuO4 too far uphill, by about half of its enthalpy's mean size, so a lack of growth, or etching, may be false even where they agree.", "doubt": "The precursor's carbon has no sink in the model's main runs, so any that stays shuts the face, and limits the growth by assumption. A lack of deposition by the precursor alone, or a window's upper end, is therefore no sign that it's stable. In the other limit, if its carbon can also become graphite with no barrier, which may be too easy, the precursor alone first goes on depositing at 250 °C in rev-vdW-DF2. Only bare C atoms and chains become graphite, so any other fragments can jam the face, and delay that by over 100 K. Near or below the simulated amounts of N*, DFT's layers rebuild the face or react, so their saturation is unsure, and a real face may go on reacting.", "rev-vdW-DF2": {"outcomes": {"50 to 100 °C": "no growth of Mo, with solid MoN favoured", "125 to 300 °C": "no growth of Mo, with solid C favoured", "325 to 500 °C": "no growth of Mo, with solid MoC favoured", "525 to 650 °C": "no growth of Mo, with solid Mo2C favoured"}, "°C": [100, 150, 200, 250, 300, 350, 400], "Mo in a cycle": [0, 0, 0, 0, 0, 0, 0], "Mo from the precursor alone, with no sink for its carbon": [0, 0, 0, 0, 0, 0, 0], "Mo from the precursor alone, if its residues can form solids, and its carbon graphite, with no barrier": [0, 0, 0.11, 0.17, 0.28, 0.41, 0.6], "still_changing_in_the_last_cycle": "50 °C", "C left in broken ligands by its first dose": [16, 17, 15, 14, 13, 12, 12], "at_400_°C_where_the_cycles_give_no_growth": {"left_on_each_nm2": {"N*": 6.9, "C2*": 5.8, "Mo*": 0.97}, "most_limiting_step": "C2* → 2 C*, in the dose and purge of NH3. Its barrier on the bare face is 2.05 eV. Made ten times faster both ways, it raises the growth a few cycles later from 0.00021 to 0.0008, the most of 24 tried that pile up no residue. Over the last 20 of 200 more cycles the mean growth is 0.0008 with that haste, and 0.00021 without."}}, "r²SCAN+rVV10": {"outcomes": {"50 to 125 °C": "no growth of Mo, with solid MoN favoured", "150 to 325 °C": "no growth of Mo, with solid C favoured", "350 to 600 °C": "no growth of Mo, with solid MoC favoured", "625 to 650 °C": "no growth of Mo, with solid Mo2C favoured"}, "°C": [100, 150, 200, 250, 300, 350, 400], "Mo in a cycle": [0, 0, 0, 0, 0, 0, 0], "Mo from the precursor alone, with no sink for its carbon": [0, 0, 0, 0, 0, 0, 0], "Mo from the precursor alone, if its residues can form solids, and its carbon graphite, with no barrier": [0.01, 0, 0.057, 0.096, 0.16, 0.23, 0.35], "still_changing_in_the_last_cycle": "75 °C", "C left in broken ligands by its first dose": [16, 14, 13, 13, 13, 12, 12], "at_400_°C_where_the_cycles_give_no_growth": {"left_on_each_nm2": {"N*": 8.2, "C2*": 5.8, "Mo*": 0.56}, "most_limiting_step": "C2* → 2 C*, in the dose and purge of NH3. Its barrier on the bare face is 2.10 eV. Made ten times faster both ways, it raises the growth a few cycles later from 5e-05 to 0.00022, the most of 28 tried that pile up no residue. Over the last 20 of 200 more cycles the mean growth is 0.00022 with that haste, and 5e-05 without."}}, "optB88-vdW": {"outcomes": {"50 to 125 °C": "no growth of Mo, with solid MoN favoured", "150 to 300 °C": "no growth of Mo, with solid C favoured", "325 to 450 °C": "no growth of Mo, with solid MoC favoured", "475 to 650 °C": "no growth of Mo, with solid Mo2C favoured"}, "°C": [100, 150, 200, 250, 300, 350, 400], "Mo in a cycle": [0, 0, 0, 0, 0, 0, 0], "Mo from the precursor alone, with no sink for its carbon": [0, 0, 0, 0, 0, 0, 0], "Mo from the precursor alone, if its residues can form solids, and its carbon graphite, with no barrier": [0, 0, 0, 1.0, 1.2, 1.4, 1.6], "still_changing_in_the_last_cycle": "75 °C", "C left in broken ligands by its first dose": [14, 14, 14, 14, 14, 13, 13], "at_400_°C_where_the_cycles_give_no_growth": {"left_on_each_nm2": {"N*": 7.5, "C2*": 5.8, "Mo*": 1.2}, "most_limiting_step": "C2* → 2 C*, in the dose and purge of NH3. Its barrier on the bare face is 1.94 eV. Made ten times faster both ways, it raises the growth a few cycles later from 0.0016 to 0.0029, the most of 26 tried that pile up no residue. Over the last 20 of 200 more cycles the mean growth is 0.0029 with that haste, and 0.0016 without."}}, "RPBE": {"outcomes": {"50 to 650 °C": "no growth of Mo"}, "°C": [100, 150, 200, 250, 300, 350, 400], "Mo in a cycle": [0, 0, 0, 0, 0, 0, 0], "Mo from the precursor alone, with no sink for its carbon": [0, 0, 0, 0, 0, 0, 0], "Mo from the precursor alone, if its residues can form solids, and its carbon graphite, with no barrier": [0, 0, 0, 0, 0, 0, 0], "C left in broken ligands by its first dose": [0, 0, 0, 0, 0, 0, 0], "at_400_°C_where_the_cycles_give_no_growth": {"left_on_each_nm2": {"N*": 4.0, "Mo*": 1.9, "C2*": 0.068, "C*": 0.068}, "most_limiting_step": "Mo(C6H6)2* → Mo(cyclo[CCHCHCHCHCH])(C6H6)* + H*, in the dose and purge of Mo(C6H6)2. Its barrier on the bare face is 0.63 eV. Made ten times faster both ways, it raises the growth a few cycles later from 0.00017 to 0.0017, the most of 26 tried that pile up no residue. Over the last 20 of 200 more cycles the mean growth is 0.00096 with that haste, and 0.00016 without."}}, "rev-vdW-DF2, if every adsorbate crowds every other": {"50 to 425 °C": "no growth of Mo, with solid C favoured", "450 to 650 °C": "no growth of Mo, with solid MoC favoured"}}, "one_simulated_cycle": {"about": "Cycle 14 of rev-vdW-DF2's simulation at 400 °C, on each nm². Only the largest amounts are given.", "doses": [{"dose": "Mo(C6H6)2", "gases_given_off_less_taken_up": {"N2(g)": 0.13}, "left_after_its_purge": {"N*": 6.7, "C2*": 5.8, "Mo*": 0.97}}, {"dose": "NH3", "gases_given_off_less_taken_up": {"H2(g)": 13000, "NH3(g)": -8600, "N2(g)": 4300}, "left_after_its_purge": {"N*": 6.9, "C2*": 5.8, "Mo*": 0.97}}]}, "simulated_window_up_to_400_°C": {"rev-vdW-DF2": "none", "r²SCAN+rVV10": "none", "optB88-vdW": "none", "RPBE": "none", "agreement": "No functional has one.", "rev-vdW-DF2, if every adsorbate crowds every other": "none"}}